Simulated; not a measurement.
{"formula": "MgIn5", "space_group": "P-6m2", "property": "plasma frequency and Fermi velocity", "method": {"name": "r²SCAN", "program": "The DFT code and BoltzTraP2 26.3.1", "known_error": "In our tests on 28 metals, its plasma frequencies missed the measured ones by 13% in the median and were mostly too high, most of all in the magnets Fe and FeSn, at 1.7 and 2.6 times the measured."}, "notes": ["BoltzTraP2 interpolated the bands from 1897 irreducible k-points. The sums over the Fermi surface are at 300 K, without spin–orbit coupling. The plasma frequency is Drude's, unscreened. All electrons are taken to have one mean free path λ, which isn't calculated. Correlations that make electrons heavier are left out."], "caution": "The crystal's structure or ground state is in some doubt; see the notes after the results.", "structure": {"cell": {"a": 3.341, "c": 15.8}, "sites": [["Mg", "1a", 0, 0, 0], ["In", "1d", "1/3", "2/3", 0.5], ["In", "2g", 0, 0, 0.3244], ["In", "2h", "1/3", "2/3", 0.1554]], "relaxed_in": "r²SCAN", "starting_structure": "a calculated one from the Materials Project"}, "values": {"plasma_frequency_eV": 8.32, "rms_fermi_velocity_1e5_m_per_s": 12.3, "resistivity_times_mean_free_path_1e-16_ohm_m2": 9.16, "lowest_plasma_frequency_eV": 7.98, "highest_plasma_frequency_eV": 8.49, "resistivity_times_mean_free_path_along_best_axis_1e-16_ohm_m2": 8.94, "resistivity_times_mean_free_path_along_worst_axis_1e-16_ohm_m2": 9.63}, "ground_state": {"method": "r²SCAN", "program": "dft", "energy_above_hull_meV_per_atom": 54, "magnetic_order": "none"}, "notes_on_the_results": {"notes": ["The plasma frequency is 8.49 eV in the ab plane and 7.98 along c, with a root mean square of 8.32. On their own k-mesh, these sums have 0.45 states per eV and atom at the Fermi level.", "The resistivity times λ is 8.94 × 10⁻¹⁶ Ω m² in the ab plane and 9.63 along c, with a harmonic mean of 9.16.", "The remaining notes are on the crystal's structure and ground state.", "Another structure of this formula, one from Alexandria in space group Cmmm, lies 25 meV per atom below the crystal."]}, "run_times": {"this_property": ["r²SCAN single point with band energies, 2 runs (6 atoms, 432 k-points): 20 s (bands at 48 k-points) and 34 s (bands at 132 k-points) on 4 vCPUs (Intel Xeon).", "r²SCAN single point with band energies, 7 runs (6 atoms, 432 k-points): from 12 s (bands at 300 k-points) to 67 s (bands at 1,897 k-points) on 16 vCPUs (Intel Xeon), summing to 3.0 min.", "BoltzTraP2, band interpolation and Boltzmann transport, 5 runs (6 atoms, 7 bands): from 10 s (132 irreducible k-points) to 33 s (1,897 irreducible k-points) on 4 vCPUs (AMD EPYC), summing to 81 s.", "Together these used 57 vCPU-minutes."]}}